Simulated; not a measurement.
{"formula": "BaAgAsSe3", "space_group": "C2/m", "property": "effective masses", "method": {"name": "r²SCAN+rVV10 without spin–orbit coupling or phonons, as the bare bands' conductivity masses, averaged over each edge's carriers at 300 K", "program": "The DFT code and BoltzTraP2 26.3.1", "known_error": "In our tests against HSE06 with spin–orbit coupling, r²SCAN's mean masses were 8% off for the electrons of 12 semiconductors and 13% off for the holes of nine, which were mostly too light."}, "notes": ["A carrier's mass is the harmonic mean over directions.", "The distance to the next band is the least at one k-point, among the states within 0.1 eV of the edge.", "Coordinates of k are in the reciprocal axes of the conventional cell.", "The remaining notes are on the crystal's structure and ground state.", "r²SCAN+rVV10 puts Cu's and Ag's filled d levels too high, so such a compound's gap is typically 0.6 to 1.1 eV too narrow, and can close."], "values": {"electron_mass_mₑ": 0.53, "electron_masses_by_direction_mₑ": {"along b": 0.32, "along [101]": 0.6, "at 13° from [10−1]": 1.2}, "electron_density_of_states_mass_mₑ": 0.64, "effective_density_of_conduction_states_at_300_K_per_cm3": 1.3e+19, "conduction_bottom_at": "zone-boundary point k = (1, 0, 0)", "distance_to_the_next_conduction_band_eV": 0.36, "hole_mass_mₑ": 1.3, "hole_masses_by_direction_mₑ": {"along b": 0.86, "at 9° from [10−1]": 1.3, "at 3° from [101]": 2.3}, "hole_density_of_states_mass_mₑ": 2.1, "effective_density_of_valence_states_at_300_K_per_cm3": 7.4e+19, "valence_top_at": "zone-boundary point k = (0, 0, 0.5)", "distance_to_the_next_valence_band_eV": 0.55}, "structure": {"cell": {"a": 10.785, "b": 7.603, "c": 8.887, "beta": 113.32}, "sites": [["Ag", "4g", 0, 0.1934, 0], ["Ba", "4i", 0.2078, 0, 0.6751], ["As", "4i", 0.4098, 0, 0.32], ["Se", "4i", 0.239, 0, 0.0578], ["Se", "8j", 0.0462, 0.2474, 0.3066]], "relaxed_in": "r²SCAN+rVV10", "starting_structure": "a calculated one from the Alexandria database"}, "ground_state": {"method": "r²SCAN+rVV10", "program": "dft", "energy_above_hull_meV_per_atom": 78, "magnetic_order": "none"}, "run_times": {"this_property": ["r²SCAN+rVV10 single point with band energies, 6 runs (12 atoms, 75 k-points): from 11 s (bands at 57 k-points) to 23 s (bands at 320 k-points) on 16 vCPUs (AMD EPYC), summing to 1.7 min.", "BoltzTraP2, band interpolation and Boltzmann transport (12 atoms, 4 bands, 622 irreducible k-points): 34 s on 4 vCPUs (AMD EPYC).", "Together these used 30 vCPU-minutes."]}}